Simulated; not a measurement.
{"formula": "Sc3NbCo4", "space_group": "I4/mmm", "property": "plasma frequency and Fermi velocity", "method": {"name": "r²SCAN", "program": "The DFT code and BoltzTraP2 26.3.1", "known_error": "In our tests on 28 metals, its plasma frequencies missed the measured ones by 13% in the median and were mostly too high, most of all in the magnets Fe and FeSn, at 1.7 and 2.6 times the measured."}, "notes": ["BoltzTraP2 interpolated the bands from 387 irreducible k-points. The sums over the Fermi surface are at 300 K, without spin–orbit coupling. The plasma frequency is Drude's, unscreened. All electrons are taken to have one mean free path λ, which isn't calculated. Correlations that make electrons heavier are left out.", "These are the figures of the magnetic order that is given, and can change much with that order.", "The remaining notes are on the crystal's structure and ground state.", "r²SCAN can give a metal moments that are too large, or that the real one lacks, and can choose the wrong order."], "structure": {"cell": {"a": 4.416, "c": 12.512}, "sites": [["Sc", "2a", 0, 0, 0], ["Sc", "4e", 0, 0, 0.2498], ["Nb", "2b", 0, 0, 0.5], ["Co", "8g", 0, 0.5, 0.118]], "relaxed_in": "r²SCAN", "starting_structure": "a calculated one from the Alexandria database"}, "values": {"plasma_frequency_eV": 3.72, "rms_fermi_velocity_1e5_m_per_s": 4.62, "resistivity_times_mean_free_path_1e-16_ohm_m2": 17.1, "lowest_plasma_frequency_eV": 3.51, "highest_plasma_frequency_eV": 3.82, "resistivity_times_mean_free_path_along_best_axis_1e-16_ohm_m2": 15.7, "resistivity_times_mean_free_path_along_worst_axis_1e-16_ohm_m2": 20.6, "spin_polarisation_of_current_percent": 41}, "ground_state": {"method": "r²SCAN", "program": "dft", "energy_above_hull_meV_per_atom": 0, "magnetic_order": "ferromagnetic"}, "notes_on_the_results": {"notes": ["The plasma frequency is 3.82 eV in the ab plane and 3.51 along c, with a root mean square of 3.72.", "The resistivity times λ is 15.7 × 10⁻¹⁶ Ω m² in the ab plane and 20.6 along c, with a harmonic mean of 17.1.", "The mean plasma frequency is 3.13 eV for the majority spin and 2.01 eV for the minority spin, which add in squares. In these sums the two spins have 0.30 and 0.08 states per eV and atom, with root-mean-square velocities of 4.37 and 5.46 × 10⁵ m/s. With one relaxation time, the current's spin polarisation is 41%, in favour of the majority spin."]}, "run_times": {"this_property": ["r²SCAN single point with band energies, 5 runs (8 atoms, 800 k-points, spin-polarised): from 13 s (bands at 65 k-points) to 24 s (bands at 320 k-points) on 16 vCPUs (AMD EPYC), summing to 91 s.", "BoltzTraP2, band interpolation and Boltzmann transport, 3 runs (8 atoms, 11 bands): from 5 s (65 irreducible k-points) to 7 s (161 irreducible k-points) on 4 vCPUs (AMD EPYC), summing to 18 s.", "Together these used 25 vCPU-minutes."]}}